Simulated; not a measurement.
{"formula": "Mn2PS6", "space_group": "P-31m", "property": "magnetocrystalline anisotropy and orbital moments", "method": {"name": "r²SCAN with spin–orbit coupling, in the projected form, by second variation", "program": "dft", "known_error": "On insulators with first-row d³ or high-spin d⁵ ions in our tests, it missed the measured anisotropy by up to 0.35 meV per magnetic atom. On eight of those in the DFT code, second variation missed by up to 0.13 meV, which was half of that crystal's measured value, and gave the wrong sign for one with a tiny anisotropy. r²SCAN has no unique form for spins that can tilt. On 60 random magnets with small cells, in the DFT code but with older PAW data and coarser k-meshes, the spin–orbit part in its multicollinear form, which we trust less, differed from the projected form's by a median of 21%, and had the other sign for 6. In the projected form, second variation came within 10% of self-consistent runs for 56 of the 58 of those that had both."}, "notes": ["The anisotropy is for 0 K, and includes the dipolar energy. We haven't tested the orbital moments against measurements.", "The remaining notes are on the crystal's structure and ground state.", "Without a U, the gap in r²SCAN+rVV10 of a compound with moments on an open d shell can be several times too narrow.", "r²SCAN+rVV10 can choose the wrong magnetic order, or give one to a crystal that really has none."], "caution": "Some of these results are doubtful; see the notes after them.", "structure": {"cell": {"a": 5.755, "c": 5.648}, "sites": [["Mn", "2c", "1/3", "2/3", 0], ["P", "1a", 0, 0, 0], ["S", "6k", 0.3266, 0, 0.2267]], "relaxed_in": "r²SCAN+rVV10", "starting_structure": "a calculated one from the Alexandria database"}, "values": {"anisotropy_constant_MJ_per_m3": -0.13, "anisotropy_energy_meV_per_magnetic_atom": -0.067, "easy_plane_at_right_angles_to": "c", "direction_is_clear_of_the_known_error": false, "orbital_moments_μB": {"spins along c": {"Mn": 0.01}, "spins along [1 −1 0]": {"Mn": 0.008}}}, "ground_state": {"method": "r²SCAN+rVV10", "program": "dft", "energy_above_hull_meV_per_atom": 34, "magnetic_order": "antiferromagnetic"}, "notes_on_the_results": {"notes": ["In the calculated order, spins are parallel out to 3.32 Å, and opposed in all of the Mn–Mn pairs at 5.65 Å and in none at 5.76 Å. The real crystal's pattern can be another.", "Spin–orbit coupling is added to the collinear state by second variation. In r²SCAN the spin moments within atomic spheres are Mn ±2.69, P ±0.05, S ±0.08 μB. Without spin–orbit coupling, and on a rough k-mesh, the gap is about 0.4 eV.", "The spins come out lying in the plane at right angles to c. Along c they cost 0.067 meV per magnetic atom more, so K = −0.133 MJ/m³, to within about 0.004 from the k-points and their smearing. In our tests on insulators semilocal functionals have missed by as much as this K, so which direction is easiest is in some doubt.", "In meV per magnetic atom, the energy along [1 −1 0] less that along c is made of −0.019 from spin–orbit coupling in second variation and −0.049 from the dipolar fields between the atoms (without a sample's shape). Half the change in each element's spin–orbit energy is Mn −0.001, P −0.003, S −0.014. That splits what two elements cause together equally between them, and would add up to the first part if second order were exact.", "Orbital moments are means over a site's atoms, projected on orthogonalised (Löwdin) atomic orbitals, in second variation, and positive where parallel to the atom's spin.", "The dipolar part is summed over the spin density of the run without spin–orbit coupling. It leaves out each atom's field on itself, taking an atom to be all the points that lie nearest to it. With touching spheres as the atoms, it would be −0.047 meV per magnetic atom, in place of −0.049.", "In its projected form, r²SCAN sees the spin density only along the direction that is being tested, so a tilt of the spins away from that direction has no exchange field.", "The finest k-mesh has 600 points, with a smearing of 0.05 eV. The directions are compared by their free energies at that smearing. The PAW data and the cutoff, of 528 eV, are the defaults of the DFT code."]}, "run_times": {"this_property": ["r²SCAN single point (18 atoms, 75 k-points, spin-polarised): 18 s on 4 vCPUs (Intel Xeon).", "NumPy and SciPy, dipolar sum over the spin density: 15 s on 4 vCPUs (Intel Xeon).", "r²SCAN single point with force-theorem magnetic anisotropy, continued from the converged state (18 atoms, 75 k-points, 600-point k-mesh for the non-self-consistent bands, spin-polarised): 3.2 min on 4 vCPUs (Intel Xeon).", "Together these used 15 vCPU-minutes."]}}